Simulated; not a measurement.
{"series": "Capture at the (0/-1) level of defects on a site of N in orthorhombic Si₂N₂O", "what_changes": "the atom that is put in", "about": "These values are gathered from the members' own records, and the series may have further members that aren't given here. A pair of members is compared in the methods that have both. The methods disagree on it if two put it in opposite orders, each by more than any stated margin, and it's otherwise too close to tell if one is within that margin. Signs are counted likewise. A percentage is null where the mean size is within the margin. Agreement between methods doesn't show that they're right.", "quantities": [{"quantity": "the level above the valence band, in eV", "methods_and_checks": ["DFT, in supercells of 120 to 224 sites, with the screened hybrid HSE06, r²SCAN with 1/ε∞ of exact exchange (DD-r²SCAN), the middle-range hybrid HISS and plain r²SCAN. Each has its own band edges and its own curves, along the line between the two charges' minima. A small v is a vacancy. HSE06's levels passed their lab check, missing 55 measured ones, mostly in Si, Ge and GaN, by 0.13 eV on average (10% of the gap), while HISS's and r²SCAN's failed it. HSE06's differences within a host missed by 0.14 eV, nearly their own mean size, its only three in oxides were about 0.4 eV too shallow, and no gate oxide or silicon nitride was checked."], "members": [{"member": "v_N", "note": "Its own record has further notes. The search for starts, in HSE06 or r²SCAN, met a state well under its own lowest v_N(0), at this charge or another, in which the host had rearranged further or another defect had formed. That state wasn't taken as a start.", "HSE06": 3.58, "DD-r²SCAN": 4.62, "HISS": 4.2, "r²SCAN": 3.02}, {"member": "C_N", "HSE06": 2.66, "DD-r²SCAN": 3.65, "HISS": 3.27, "r²SCAN": 2.06}, {"member": "O_N", "note": "0 is never the stable charge. Its own record has further notes.", "HSE06": 4.45, "DD-r²SCAN": 5.52, "HISS": 5.15, "r²SCAN": 3.87}], "agreement": {"margin": 0.03, "all methods": {"on_each_member's_sign": {"agree": 3, "disagree": 0}, "on_each_pair's_order": {"agree": 3, "disagree": 0}}, "DD-r²SCAN against HSE06": {"on_each_member's_sign": {"agree": 3, "disagree": 0}, "on_each_pair's_order": {"agree": 3, "disagree": 0}, "mean_difference": 1.03, "mean_absolute_difference_as_percent_of_the_mean_size": 29.0, "mean_absolute_difference_in_changes_between_members_as_percent_of_their_mean_size": 4.5}, "HISS against HSE06": {"on_each_member's_sign": {"agree": 3, "disagree": 0}, "on_each_pair's_order": {"agree": 3, "disagree": 0}, "mean_difference": 0.643, "mean_absolute_difference_as_percent_of_the_mean_size": 18.1, "mean_absolute_difference_in_changes_between_members_as_percent_of_their_mean_size": 5.0}, "r²SCAN against HSE06": {"on_each_member's_sign": {"agree": 3, "disagree": 0}, "on_each_pair's_order": {"agree": 3, "disagree": 0}, "mean_difference": -0.58, "mean_absolute_difference_as_percent_of_the_mean_size": 16.3, "mean_absolute_difference_in_changes_between_members_as_percent_of_their_mean_size": 2.2}}}, {"quantity": "the mean of the two charges' relaxation energies, in eV", "methods_and_checks": ["DFT, in supercells of 120 to 224 sites, with the screened hybrid HSE06, r²SCAN with 1/ε∞ of exact exchange (DD-r²SCAN), the middle-range hybrid HISS and plain r²SCAN. Each has its own band edges and its own curves, along the line between the two charges' minima. A small v is a vacancy. These missed their lab check: 20 in HSE06, mostly in GaN, were too large by 0.17 eV on average (53% of their mean), as an offset and not a factor, though changes within a host were good to 28%."], "members": [{"member": "v_N", "note": "Its own record has further notes.", "HSE06": 1.25, "DD-r²SCAN": 1.37, "HISS": 1.37, "r²SCAN": 1.23}, {"member": "C_N", "HSE06": 0.97, "DD-r²SCAN": 1.01, "HISS": 1.02, "r²SCAN": 0.93}, {"member": "O_N", "note": "0 is never the stable charge. Its own record has further notes.", "HSE06": 1.48, "DD-r²SCAN": 1.53, "HISS": 1.56}]}, {"quantity": "the classical barrier to capturing an electron, in eV, where the level is in the gap and the curves give one under 2.5", "methods_and_checks": ["DFT, in supercells of 120 to 224 sites, with the screened hybrid HSE06, r²SCAN with 1/ε∞ of exact exchange (DD-r²SCAN), the middle-range hybrid HISS and plain r²SCAN. Each has its own band edges and its own curves, along the line between the two charges' minima. A small v is a vacancy. These missed their lab check: half of 16 in HSE06 were 0.12 to 2.3 eV where the measured activation energy is under 0.09, so a high one doesn't show that the real capture is slow."], "members": [{"member": "v_N", "note": "Its own record has further notes."}, {"member": "C_N"}, {"member": "O_N", "note": "0 is never the stable charge. Its own record has further notes.", "HSE06": 0.08, "HISS": 0.09, "r²SCAN": 0.02}]}, {"quantity": "the classical barrier to capturing a hole, in eV, where the level is in the gap and the curves give one under 2.5", "methods_and_checks": ["DFT, in supercells of 120 to 224 sites, with the screened hybrid HSE06, r²SCAN with 1/ε∞ of exact exchange (DD-r²SCAN), the middle-range hybrid HISS and plain r²SCAN. Each has its own band edges and its own curves, along the line between the two charges' minima. A small v is a vacancy. These missed their lab check: half of 16 in HSE06 were 0.12 to 2.3 eV where the measured activation energy is under 0.09, so a high one doesn't show that the real capture is slow."], "members": [{"member": "v_N", "note": "Its own record has further notes."}, {"member": "C_N", "note": "r²SCAN's rests on an extended curve."}, {"member": "O_N", "note": "0 is never the stable charge. Its own record has further notes."}]}]}